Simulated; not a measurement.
{"formula": "Cs2LiAgSe2", "space_group": "Ibam", "property": "spin–orbit splittings at the band edges", "method": {"name": "r²SCAN with spin–orbit coupling", "program": "dft", "known_error": "In our tests on 11 semiconductors with no atom heavier than tellurium, r²SCAN's split-off energies were typically 5% under the measured ones (in Carrier and Wei, arXiv:cond-mat/0403409), while its gaps are usually too narrow, and its spin splittings have had only one test against measurement (Sakano et al., arXiv:1205.3005)."}, "notes": ["The bands, and so the gap, were made self-consistent with spin–orbit coupling, with no atom moved.", "The crystal has an inversion, which with time reversal keeps every level twofold, so no band's spins are split.", "Coordinates of k are in the reciprocal axes of the conventional cell.", "The remaining notes are on the crystal's structure and ground state.", "r²SCAN+rVV10 puts Cu's and Ag's filled d levels too high, so such a compound's gap is typically 0.6 to 1.1 eV too narrow, and can close."], "values": {"r²SCAN_gap_without_the_coupling_eV": 2.1, "r²SCAN_gap_with_the_coupling_eV": 2.04, "valence_top_at": "zone-boundary point k = (0, 1, 0)", "conduction_bottom_at": "Γ", "valence_spin_splitting_meV": 0, "valence_spin_splitting_coefficient_α_eV_Å": 0, "conduction_spin_splitting_meV": 0, "conduction_spin_splitting_coefficient_α_eV_Å": 0}, "structure": {"cell": {"a": 6.593, "b": 16.086, "c": 6.569}, "sites": [["Cs", "8j", 0.2385, 0.3268, 0], ["Li", "4a", 0, 0, 0.25], ["Ag", "4b", 0.5, 0, 0.25], ["Se", "8j", 0.2363, 0.0885, 0]], "relaxed_in": "r²SCAN+rVV10", "starting_structure": "a calculated one from the Alexandria database"}, "ground_state": {"method": "r²SCAN+rVV10", "program": "dft", "energy_above_hull_meV_per_atom": 3, "magnetic_order": "none"}, "notes_on_the_results": {"notes": ["Without the coupling, neither edge is a threefold level that lies clear of the other bands, so no split-off energy is given."]}, "run_times": {"this_property": ["r²SCAN single point, 2 runs (12 atoms): 12 s (32 k-points) and 23 s (120 k-points) on 4 vCPUs (Intel Xeon).", "r²SCAN single point with band energies (12 atoms, 32 k-points, bands at 60 k-points): 14 s on 16 vCPUs (Intel Xeon).", "r²SCAN single point with band energies (12 atoms, 32 k-points, bands at 16 k-points): 17 s on 4 vCPUs (Intel Xeon).", "r²SCAN+SOC single point with band energies (12 atoms, 32 k-points, with a search for the band edges over many further k-points): 21 s on 16 vCPUs (Intel Xeon).", "Together these used 13 vCPU-minutes."]}}